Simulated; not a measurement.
{"formula": "BaSrCa2Zn", "space_group": "P4/mmm", "property": "optical response and colour of a metal", "method": {"name": "r²SCAN", "program": "dft", "known_error": "In our tests on 21 metals, its reflectance near 633 nm missed the measured one by 4 percentage points in the median, but by 19 to 28 in copper, TiN and AuAl₂, and in an earlier test by 38 in VN."}, "notes": ["The spectrum is that of independent particles, without local fields or spin–orbit coupling. The free electrons' damping isn't calculated, but taken as 0.1 eV. The transitions between bands are smeared by 0.1 eV, and their lifetimes, which would smooth peaks and dips, are left out.", "A reflectance is a flat surface's at normal incidence, and the colour is that of its mirror reflection in daylight. They and ε are means over polarisations. The film is free-standing and has that mean ε, and the sunlight is AM1.5G. The sphere is far smaller than the wavelength, and a value for a range is a mean over photon energy. The dip is the lowest clear local minimum from 390 to 750 nm, and its place is only rough.", "These are the figures of the magnetic order that is given, and can change much with that order. The plasma energy and colour can be far off if the moments are false.", "The lowest plasmon is taken as the first energy at which ε₁ rises through zero with an ε₂ under 2, or under 5 if that zero is sharp. The strongest peak of energy loss can lie far higher.", "The remaining notes are on the crystal's structure and ground state.", "r²SCAN can give a metal moments that are too large, or that the real one lacks, and can choose the wrong order."], "values": {"unscreened_plasma_energy_of_free_electrons_eV": 2.51, "least_unscreened_plasma_energy_over_polarisations_eV": 2.43, "polarisation_of_plasmon_and_onset": "none, as they are those of the mean ε", "lowest_plasmon_eV": 3.93, "interband_onset_eV": null, "width_of_clear_window_above_plasmon_eV": 0.0, "reflectance_percent": {"450 nm": 55, "550 nm": 51, "633 nm": 56, "650 nm": 59}, "permittivity_at_633_nm": {"ε1": -4.8, "ε2": 6.3}, "dip_in_reflectance": {"wavelength_nm": 550, "reflectance_percent": 51}, "interband_ε2": {"0.5 eV": 44, "0.75 eV": 41, "1 eV": 30, "1.25 eV": 16, "1.5 eV": 11, "2 eV": 6.2, "3 eV": 3.3, "5 eV": 2.8}, "plasmonic_quality_−ε1/ε2_at_633_nm": 0.77, "colour_CIELAB": {"L*": 78, "a*": 1, "b*": -2, "C*": 2}, "sunlight_absorbed_by_an_opaque_piece_percent": 39, "daylight_through_a_10_nm_film_percent": 51, "width_of_hyperbolic_range_eV": 0.0, "absorption_of_a_small_sphere_in_water_um2_per_um3": {"400 to 700 nm": 54, "700 to 1350 nm": 8.9}, "mean_interband_ε2_from_800_to_2500_nm": 28}, "structure": {"cell": {"a": 6.021, "c": 6.257}, "sites": [["Ba", "1a", 0, 0, 0], ["Sr", "1c", 0.5, 0.5, 0], ["Ca", "2e", 0, 0.5, 0.5], ["Zn", "1d", 0.5, 0.5, 0.5]], "relaxed_in": "r²SCAN", "starting_structure": "a calculated one from the Alexandria database"}, "ground_state": {"method": "r²SCAN", "program": "dft", "energy_above_hull_meV_per_atom": 69, "magnetic_order": "ferromagnetic", "kind_of_order_is_decided_in_this_method": false}, "notes_on_the_results": {"notes": ["The free electrons' plasma energy is 2.51 eV (2.5 across c and 2.4 along c). With the transitions between bands, the lowest plasmon lies at 3.93 eV, where the mean ε₁ rises through zero and ε₂, with the free electrons' part, is 1.8. By axis, the lowest plasmons are: 3.95 eV across c and 3.90 eV (a zero at 0.51 eV is too damped) along c.", "Up to 8 eV, the mean ε₂ of the transitions between bands has a local peak of 2.8 at 5.1 eV. It is already over 1 at 0.3 eV, the lowest energy that is looked at, so no onset is given. It is over 1 at the plasmon, so no clear window, in which it would stay under 1, opens there.", "At 633 nm, depending on the polarisation, it reflects 55% across c and 60% along c, a contrast of 5 points.", "Between 0.5 and 5 eV, a small sphere of it in water absorbs with its most prominent peak at 3.36 eV, where its cross-section for each volume is 100 μm² per μm³ and ε is −1.9 + 2.0i. The sphere's plasmon needs ε₁ near −3.5 and a small ε₂.", "From 4.47 eV to 5.23 eV, ε₁ is negative for one polarisation and positive for another, and that is the widest of several such stretches. But to count as hyperbolic it has to be larger in size than ε₂ in both, and no such range is 0.05 eV wide. Within that stretch it comes nearest at 5.01 eV, where ε is −0.44 + 2.7i across c and 0.48 + 3.0i along c."]}, "run_times": {"this_property": ["r²SCAN single point with independent-particle optics (5 atoms, 392 k-points, 196-point k-mesh for the optics, 107 bands, k·p interpolation between the k-points, spin-polarised): 85 s on 4 vCPUs (AMD EPYC)."]}}